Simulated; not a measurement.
{"formula": "LaVFe11", "space_group": "Imm2", "property": "orbital make-up of the electronic states", "method": {"name": "r²SCAN, with Löwdin's projections of the states", "program": "our DFT code", "known_error": "In our tests on 61 crystals, our DFT code and VASP agreed within 0.05 eV on a centre and 1 point on a share nine times in ten, but another choice of orbitals often changes a share by 10 to 60% of itself, and typically moves a centre by 0.1 eV, or by 0.3 for an early metal's d and 0.7 for a metal's p."}, "notes": ["Our DFT code projects the states on free atoms' orbitals, made orthogonal by Löwdin's method, and our own script averages over energy, so counts and shares are approximate.", "A shell's centre is the mean energy of the middle 80% of its filled states, over all its element's atoms, and its marks are the means around their 10% and 90% points. Its count includes its share of the bonds, so a formally empty shell has one too.", "Energies are from the Fermi level, and states are counted down to −12 eV, or −17 for La 5d and V 3d. A shell may have gaps between its marks, so its centre is a mean and needn't be a level. Weight in a distant band can pull a mark far out, and the centre too.", "Densities of states are of both spins, and are converged to about 5%, except beside narrow peaks and in dips. Those at the Fermi level are averaged over about 0.1 eV, so beside a steep edge they take in its tail.", "The rest of the states lies in shells that aren't named, such as most elements' outer s, or in no orbital, as between the atoms. Most metals' empty p shells aren't projected on, so their neighbours' counts and shares take in part of that weight.", "The d shell of La is wide enough to take in part of the neighbours' states, so its weight in the filled states and at the Fermi level can be too high.", "The f shell of La is empty in the free atom, so its count is mixed in from other states, and its weight in the filled states and at the Fermi level depends much on the projection.", "The remaining notes are on the crystal's structure and ground state.", "r²SCAN puts the magnetic metals Cr, Fe and Co too low in energy beside many of their compounds, so one that has been made can seem unstable, most of all where that element is among its competing phases.", "r²SCAN can give a metal moments that are too large, or that the real one lacks, and can choose the wrong order."], "structure": {"cell": {"a": 4.787, "b": 8.645, "c": 8.661}, "sites": [["La", "2a", 0, 0, 0], ["V", "2a", 0, 0, 0.3704], ["Fe", "2a", 0, 0, 0.6431], ["Fe", "2b", 0, 0.5, 0.2654], ["Fe", "2b", 0, 0.5, 0.7432], ["Fe", "4d", 0, 0.2746, 0.5071], ["Fe", "4d", 0, 0.3583, 0.0071], ["Fe", "8e", 0.2483, 0.2486, 0.7546]], "relaxed_in": "r²SCAN", "starting_structure": "a guess, made by putting other elements into another crystal's structure, and relaxing or resizing it with learned potentials"}, "values": {"filled_shells": {"La 5d": {"electrons_per_atom": 2.7, "centre_eV": -2.46, "lower_mark_eV": -4.9, "upper_mark_eV": -0.7}, "La 4f": {"electrons_per_atom": 0.2, "centre_eV": -1.53, "lower_mark_eV": -3.7, "upper_mark_eV": -0.3}, "V 3d": {"electrons_per_atom": 3.9, "centre_eV": -2.24, "lower_mark_eV": -4.0, "upper_mark_eV": -0.8}, "Fe 3d": {"electrons_per_atom": 6.7, "centre_eV": -2.52, "lower_mark_eV": -4.4, "upper_mark_eV": -0.8}}, "states_at_the_fermi_level_per_eV_per_atom": 0.5, "mean_states_per_eV_per_atom_in_ranges_from_the_fermi_level": {"−1.5 to 0 eV": 1.22, "−0.3 to 0 eV": 0.56, "0 to 0.3 eV": 0.57, "0 to 1.5 eV": 0.78}, "shares_at_the_fermi_level_percent": {"Fe 3d": 68, "V 3d": 6, "La 5d": 6, "La 4f": 1, "the rest": 20}, "states_at_the_fermi_level_per_eV_per_atom_of_its_element": {"La 5d": 0.37, "La 4f": 0.051, "V 3d": 0.38, "Fe 3d": 0.4}}, "ground_state": {"method": "r²SCAN", "program": "our DFT code", "energy_above_hull_meV_per_atom": 83, "magnetic_order": "ferrimagnetic"}, "notes_on_the_results": {"notes": ["Within 1.5 eV of the Fermi level the density of states, per eV and atom and averaged over about 0.1 eV, is highest (1.83) at the lower end of that range. Within 1.5 eV of the Fermi level it is lowest (0.49) at −0.05 eV."]}, "run_times": {"this_property": ["Our DFT code, r²SCAN single point with density of states (13 atoms, 9×9×9 k-mesh, 16×16×16 k-mesh for the density of states, spin-polarised): 6.5 min on 16 vCPUs (AMD EPYC)."]}}